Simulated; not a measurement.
{"formula": "SrAu11Zn", "space_group": "C2/m", "property": "orbital make-up of the electronic states", "method": {"name": "r²SCAN, with Löwdin's projections of the states", "program": "our DFT code", "known_error": "In our tests on 61 crystals, our DFT code and VASP agreed within 0.05 eV on a centre and 1 point on a share nine times in ten, but another choice of orbitals often changes a share by 10 to 60% of itself, and typically moves a centre by 0.1 eV, or by 0.3 for an early metal's d and 0.7 for a metal's p."}, "notes": ["Our DFT code projects the states on free atoms' orbitals, made orthogonal by Löwdin's method, and our own script averages over energy, so counts and shares are approximate.", "A shell's centre is the mean energy of the middle 80% of its filled states, over all its element's atoms, and its marks are the means around their 10% and 90% points. Its count includes its share of the bonds, so a formally empty shell has one too.", "In our tests against measurement (in arXiv:1505.05245 and arXiv:2007.11150), r²SCAN put the d states of Zn and Cd 1.6 to 3.2 eV too high.", "Energies are from the Fermi level, and states are counted down to −12 eV, or −17 for Zn 3d. A shell may have gaps between its marks, so its centre is a mean and needn't be a level. Weight in a distant band can pull a mark far out, and the centre too.", "Densities of states are of both spins, and are converged to about 5%, except beside narrow peaks and in dips. Those at the Fermi level are averaged over about 0.1 eV, so beside a steep edge they take in its tail.", "The empty d shell of Sr is projected on for the shares, and not for the counts.", "The d shell of Sr is wide enough to take in part of the neighbours' states, so its weight at the Fermi level can be too high.", "These states are calculated without spin–orbit coupling, which would split Au 5d."], "caution": "Some of these results are doubtful; see the notes after them.", "structure": {"cell": {"a": 5.524, "b": 13.374, "c": 7.076, "beta": 109.22}, "sites": [["Sr", "2a", 0, 0, 0], ["Au", "2c", 0, 0, 0.5], ["Au", "4e", 0.25, 0.25, 0], ["Au", "8j", 0.0871, 0.3936, 0.2235], ["Au", "8j", 0.156, 0.1741, 0.3518], ["Zn", "2d", 0, 0.5, 0.5]], "relaxed_in": "r²SCAN", "starting_structure": "a calculated one from the Alexandria database"}, "values": {"filled_shells": {"Au 5d": {"electrons_per_atom": 9.8, "centre_eV": -4.38, "lower_mark_eV": -6.3, "upper_mark_eV": -2.6}, "Zn 3d": {"electrons_per_atom": 10.0, "centre_eV": -7.7, "lower_mark_eV": -8.0, "upper_mark_eV": -6.5}}, "states_at_the_fermi_level_per_eV_per_atom": 0.27, "mean_states_per_eV_per_atom_in_ranges_from_the_fermi_level": {"−1.5 to 0 eV": 0.28, "−0.3 to 0 eV": 0.26, "0 to 0.3 eV": 0.27, "0 to 1.5 eV": 0.3}, "shares_at_the_fermi_level_percent": {"Au 5d": 24, "Sr 4d": 9, "the rest": 67}, "states_at_the_fermi_level_per_eV_per_atom_of_its_element": {"Sr 4d": 0.3, "Au 5d": 0.078, "Zn 3d": 0.006}}, "ground_state": {"method": "r²SCAN", "program": "our DFT code", "energy_above_hull_meV_per_atom": 9, "magnetic_order": "none"}, "notes_on_the_results": {"notes": ["Within 1.5 eV of the Fermi level the density of states, per eV and atom and averaged over about 0.1 eV, is highest (0.33) at +1.15 eV. Within 1.5 eV of the Fermi level it is lowest (0.24) at −0.30 eV.", "The rest of the states lies in shells that aren't named, such as most elements' outer s, or in no orbital, as between the atoms. At the Fermi level it is so large that the named shells are a poor description. Most metals' empty p shells aren't projected on, so their neighbours' counts and shares take in part of that weight."]}, "run_times": {"this_property": ["Our DFT code, r²SCAN single point with density of states, 2 runs (13 atoms, 294 k-points, 1,960-point k-mesh for the density of states): 87 to 94 s each on 16 vCPUs (AMD EPYC).", "Of these, the runs added for the analysis of the shells (methods run: r²SCAN) used 23 vCPU-minutes.", "Of these, the runs added for the analysis of the Fermi level (methods run: r²SCAN) used 25 vCPU-minutes.", "A calculation may also rest on runs that weren't added for it."]}}